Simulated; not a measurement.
{"formula": "TaVI6", "space_group": "P-31m", "property": "Bader charges", "method": {"name": "r²SCAN+U+rVV10 (U = 1 eV on V), with Bader's analysis of the density", "program": "our DFT code", "known_error": "In our tests on over 100 crystals, our DFT code's and VASP's mean charges of an element differed by 0.01 e in the median, and by about 0.3 e at most, in perchlorates, where our DFT code's match a calculation with all the electrons."}, "notes": ["A Bader charge is not an oxidation state: in a salt it's usually smaller, and in an alloy it also counts how the atoms share the space.", "Our own script averages the atoms' charges, and gives any maximum of the density on a bond between two like atoms of a non-metal or metalloid to those atoms.", "The values leave out spin–orbit coupling.", "The remaining notes are on the crystal's structure and ground state.", "The ground state's two gaps alone don't show whether spin–orbit coupling has inverted the bands.", "The magnetic orders were compared without spin–orbit coupling, which is strong on Ta, and can change which is lowest.", "r²SCAN+U+rVV10 can choose the wrong magnetic order, or give one to a crystal that really has none."], "caution": "The crystal's structure or ground state is in some doubt; see the notes after the results.", "values": {"mean_charges_e": {"Ta": 1.66, "V": 1.22, "I": -0.48}, "mean_basin_volumes_Å3": {"Ta": 15.1, "V": 12.4, "I": 43.5}}, "structure": {"cell": {"a": 7.143, "c": 6.531}, "sites": [["Ta", "1a", 0, 0, 0], ["V", "1b", 0, 0, 0.5], ["I", "6k", 0.3201, 0, 0.2449]], "relaxed_in": "r²SCAN+U+rVV10 (U = 1 eV on V)", "starting_structure": "a calculated one, made by putting other elements into a structure from the Materials Project or the Crystallography Open Database and relaxing it with the learned potential PET-OMat"}, "ground_state": {"method": "r²SCAN+U+rVV10", "program": "our DFT code", "energy_above_hull_meV_per_atom": 30, "magnetic_order": "ferrimagnetic", "kind_of_order_is_decided_in_this_method": false}, "notes_on_the_results": {"notes": ["The remaining notes are on the crystal's structure and ground state.", "The magnetic order is undecided, since the lowest states are too close to rank with confidence.", "The crystal has moments on Ta, which has no U, and in our tests on such compounds so narrow a gap in r²SCAN+U+rVV10 was typically a seventh of HSE06's."]}, "run_times": {"this_property": ["Our DFT code, r²SCAN+U+rVV10 single point with Bader charges (8 atoms, 192 k-points, spin-polarised): 42 s on 16 vCPUs (Intel Xeon)."]}}